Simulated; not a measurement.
{"formula": "CuAlTeS", "space_group": "Cc", "property": "point defect", "of": {"defect": "interstitial H"}, "method": {"name": "HSE06 supercell at one k-point, with the atoms held where r²SCAN left them after a search in PBEsol, and corrected for its size", "program": "VASP 6.6.1, with our DFT code for the band gap and the permittivities, and pydefect 0.10.1 for the correction", "known_error": "Hydrogen's levels were 0.09 eV from measured ones on average in eight semiconductors."}, "notes": ["Charges from +1 to −1 were calculated, in a supercell of 48 atoms whose images lie 10.5 Å apart. There, at one mean-value k-point, away from Γ, VASP relaxed twelve defect structures with PBEsol, and then, with r²SCAN, the best at each charge that the defect held. A relaxation stops, often at its first step in the second functional, once it is predicted to gain under 4 meV more in the first or 8 meV in the second, and that gain is counted. One that runs out of steps may have up to 50 meV left. The size correction (after Kumagai and Oba) uses a static permittivity of 9.3 to 9.8 by axis.", "Only its likeliest places were calculated, so a lower one may have been missed. Only the nearest neighbours are listed, so longer bonds may be left out.", "The remaining notes are on the crystal's structure and ground state.", "r²SCAN puts Cu's and Ag's filled d levels too high, so such a compound's gap is typically 0.6 to 1.1 eV too narrow, and can close."], "caution": "Some of these results are doubtful; see the notes after them.", "values": {"host_band_gap_eV": 2.48, "stable_charges": [1, -1], "transition_levels": [{"charges": "+1/-1", "above_valence_band_eV": 0.86, "below_conduction_band_eV": 1.62}]}, "structure": {"cell": {"a": 8.003, "b": 8.001, "c": 6.83, "beta": 124.73}, "sites": [["Cu", "4a", 0, 0.1511, 0], ["Al", "4a", 0.0449, 0.3941, 0.4986], ["Te", "4a", 0.148, 0.121, 0.7497], ["S", "4a", 0.15, 0.3788, 0.249]], "relaxed_in": "r²SCAN", "starting_structure": "a calculated one from the Open Quantum Materials Database"}, "ground_state": {"method": "r²SCAN", "program": "our DFT code", "energy_above_hull_meV_per_atom": 45, "magnetic_order": "none"}, "notes_on_the_results": {"notes": ["VASP then ran HSE06 on four of the defect's structures and on the perfect cell, with the atoms held. Those are the states that were stable in r²SCAN or might become so, and the hybrid hasn't tested any other charge. The valence-band top is the perfect cell's highest level, moved by r²SCAN's step from its k-point to the true top, and the gap of 2.5 eV is HSE06's by our DFT code. These values leave out spin–orbit coupling, which narrows the ground state's gap by 0.02 eV.", "As the Fermi level rises through the gap, the defect's charge goes from +1 to −1. (+1/−1) lies 0.86 eV above the valence-band top and 1.62 eV below the conduction-band bottom. It takes more than one electron at once (negative U), and there the charge 0 lies 0.12 eV higher.", "Counting from the valence-band top, the study from r²SCAN's energies, in the same gap, has (+1/0) at 0.78 eV; (0/−1) at 0.94 eV.", "At a charge of +1, it has 1 S at 1.40 Å, and one Cu atom has moved 0.9 Å away from it. At a charge of −1, it has 2 Al at 1.68 to 1.83 Å.", "HSE06 often makes so wide a gap too narrow, by a few tenths of an eV or, in the widest, by over 2 eV, so levels may lie further from one edge or both than is given, and one just inside the true gap may be missed."]}, "run_times": {"this_property": ["Our DFT code, r²SCAN single point (8 atoms, 60 k-points): 6 s on 4 vCPUs (AMD EPYC 9R45).", "Our DFT code, HSE06 single point with band energies (8 atoms, 60 k-points, bands at 2 k-points): 96 s on 16 vCPUs (Intel Xeon).", "Our DFT code, r²SCAN single point with band energies (8 atoms, 5×5×5 k-mesh, bands at 4 k-points): 8 s on 4 vCPUs (AMD EPYC 9R45).", "Our DFT code, r²SCAN DFPT Γ-point phonons, permittivity and Born charges with their ground state (8 atoms, 80 k-points, 288-point k-mesh for the density and further k-points of its own for the field's response): 86 s on 16 vCPUs (AMD EPYC).", "pydefect, finite-size charge corrections, 21 runs: 2 to 3 s each on 4 vCPUs (AMD EPYC), summing to 47 s.", "Its runs, timed or not, include those on the perfect crystal, and the semilocal search for the defect's structures."]}}